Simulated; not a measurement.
{"formula": "SrAg5Sn7", "space_group": "Imm2", "property": "relaxed structure and formation energy", "method": {"name": "r²SCAN", "program": "dft", "known_error": "On alloys and other crystals with few anions or none in our tests, it missed measured formation enthalpies by 0.05 eV per atom and volumes by 1.5% on average. Its competing phases and elements may have used any of our builds. Put on one zero, their energies agreed within 0.13 meV per atom in nine of ten, but about one magnetic run in fifty ended in another state."}, "notes": ["A learned potential took the relaxation's first steps, and DFT finished it. No distortion of lower symmetry was looked for, except any that an order of spins or orbitals brings, so the crystal may be unstable against one.", "The values with spin–orbit coupling rest on a further run, with no atom moved. All the others leave it out.", "The hull is built from a list of measured and predicted phases of these elements, in the same method. Most of those were relaxed by a learned potential and then loosely by DFT, which in a few left the potential's cell as it was.", "In our tests the cohesive energies of 22 transition metals missed by 0.4 eV per atom on average, and a compound carries its elements' errors in proportion.", "The states at the Fermi level are averaged over about 0.1 eV.", "A label such as Ag1 counts that element's sites, in the structure's order.", "The formation energy is relative to fcc Sr (ferromagnetic in r²SCAN, unlike the real metal; the moments lower that metal by about 8 meV per Sr atom), fcc Ag and grey Sn.", "Our list of phases has no other structure of this formula, so none was compared.", "r²SCAN puts grey tin, the reference for Sn, about 0.1 eV per atom too far below white tin, the metal (against the real difference in Mehl et al., arXiv:2010.07168). So a metal's formation energy can be about 0.1 eV too high for each Sn atom, as our fit to measured intermetallics also finds, with a wide scatter. That changes its energy above the hull only where elemental Sn is a competing phase."], "values": {"formation_energy_eV_per_atom": -0.018, "energy_above_hull_meV_per_atom": 128, "cohesive_energy_eV_per_atom": 3.02, "band_gap_eV": 0.0, "states_at_fermi_level_per_eV_per_atom": 0.36, "unenhanced_sommerfeld_coefficient_mJ_per_K2_per_mol_of_atoms": 0.84, "density_g_per_cm3": 7.77, "volume_Å3_per_atom": 23.97, "magnetic_order": "none", "formation_energy_with_spin_orbit_eV_per_atom": -0.016, "band_gap_with_spin_orbit_eV": 0.0, "states_at_fermi_level_with_spin_orbit_per_eV_per_atom": 0.35, "dimensions_of_bonding": 3, "is_polar": true, "nearest_neighbours_Å": {"Ag–Sn": 2.87, "Ag–Ag": 2.89, "Sn–Sn": 2.93, "Sr–Sn": 3.39}, "neighbours": {"Sr": "10 Sn at 3.39 to 3.72 Å and 6 Ag (2 at 3.75 and 4 at 3.84 Å)", "Ag1": "4 Ag at 2.95 Å, 6 Sn (2 at 3.06, 2 at 3.10 and 2 at 3.16 Å) and 2 Sr at 3.75 Å [distorted icosahedron]", "Ag2": "7 Sn at 2.87 to 3.44 Å, 3 Ag (1 at 2.89, 1 at 2.95 and 1 at 2.96 Å) and 1 Sr at 3.84 Å", "Sn1": "3 Sn (1 at 2.93 and 2 at 3.12 Å), 1 Sr at 3.41 Å and 4 Ag at 3.44 Å", "Sn2": "1 Sn at 2.93 Å, 6 Ag (4 at 3.07 and 2 at 3.10 Å) and 1 Sr at 3.39 Å", "Sn3": "6 Sn (4 at 3.12 and 2 at 3.14 Å), 4 Ag at 3.27 Å and 2 Sr at 3.72 Å", "Sn4": "5 Ag (2 at 2.87, 2 at 2.98 and 1 at 3.06 Å), 3 Sn (1 at 3.14 and 2 at 3.32 Å) and 2 Sr at 3.57 Å", "Sn5": "5 Ag (2 at 2.92, 2 at 3.04 and 1 at 3.16 Å), 3 Sn (1 at 3.12 and 2 at 3.32 Å) and 1 Sr at 3.63 Å"}, "lowest_mixture_of_other_formulas": [{"formula": "SrAg2Sn2", "space_group": "I4/mmm", "share_of_atoms": 0.385, "formation_energy_eV_per_atom": -0.381, "structure_is_from": "the Materials Project"}, {"formula": "Sn", "share_of_atoms": 0.385}, {"formula": "Ag", "share_of_atoms": 0.231}], "energy_above_that_mixture_meV_per_atom": 128}, "structure": {"cell": {"a": 5.842, "b": 10.96, "c": 9.735}, "sites": [["Sr", "2a", 0, 0, 0], ["Ag", "2b", 0, 0.5, 0.2589], ["Ag", "8e", 0.247, 0.2326, 0.7443], ["Sn", "2a", 0, 0, 0.3507], ["Sn", "2a", 0, 0, 0.6515], ["Sn", "2b", 0, 0.5, 0.7369], ["Sn", "4d", 0, 0.3132, 0.4921], ["Sn", "4d", 0, 0.3314, -0.0045]], "relaxed_in": "r²SCAN", "before_relaxation": {"source": "a calculated one from the Alexandria database", "space_group": "Imm2", "cell": {"a": 5.979, "b": 10.368, "c": 10.217}, "sites": [["Sr", "2a", 0, 0, 0], ["Ag", "2b", 0, 0.5, 0.2762], ["Ag", "8e", 0.2489, 0.2443, 0.7489], ["Sn", "2a", 0, 0, 0.3531], ["Sn", "2a", 0, 0, 0.6551], ["Sn", "2b", 0, 0.5, 0.7259], ["Sn", "4d", 0, 0.3045, 0.4931], ["Sn", "4d", 0, 0.3466, 0.006]]}}, "notes_on_the_results": {"notes": ["No lower state came from starting with parallel spins."]}, "run_times": {"relaxation_and_ground_state": ["The learned potential PET-MAD, first guess at the structure, which DFT may not use (13 atoms): 12 s on 4 vCPUs (AMD EPYC).", "r²SCAN single point, 4 runs (13 atoms): from 15 s (96 k-points, light settings) to 44 s (96 k-points, spin-polarised, light settings) on 4 vCPUs, summing to 1.9 min.", "r²SCAN single point (13 atoms, 320 k-points): 43 s on 16 vCPUs (Intel Xeon).", "r²SCAN relaxation, 2 runs (13 atoms, 7 steps): 26 s (144 k-points) and 1.7 min (320 k-points) on 16 vCPUs (Intel Xeon).", "r²SCAN single point with band energies (13 atoms, 144 k-points, bands at 139 k-points): 21 s on 16 vCPUs (AMD EPYC).", "r²SCAN single point with density of states (13 atoms, 75 k-points, 600-point k-mesh for the density of states): 31 s on 16 vCPUs (Intel Xeon).", "r²SCAN+SOC single point with density of states (13 atoms, 75 k-points, 600-point k-mesh for the density of states): 2.2 min on 16 vCPUs (Intel Xeon).", "Together these used 1.7 vCPU-hours."]}}